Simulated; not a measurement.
{"formula": "MgPd3Ga2", "space_group": "P4/mmm", "property": "plasma frequency and Fermi velocity", "method": {"name": "r²SCAN", "program": "The DFT code and BoltzTraP2 26.3.1", "known_error": "In our tests on 28 metals, its plasma frequencies missed the measured ones by 13% in the median and were mostly too high, most of all in the magnets Fe and FeSn, at 1.7 and 2.6 times the measured."}, "notes": ["BoltzTraP2 interpolated the bands from 1360 irreducible k-points. The sums over the Fermi surface are at 300 K, without spin–orbit coupling. The plasma frequency is Drude's, unscreened. All electrons are taken to have one mean free path λ, which isn't calculated. Correlations that make electrons heavier are left out."], "caution": "The crystal's structure or ground state is in some doubt; see the notes after the results.", "structure": {"cell": {"a": 3.068, "c": 9.54}, "sites": [["Mg", "1a", 0, 0, 0], ["Pd", "1d", 0.5, 0.5, 0.5], ["Pd", "2h", 0.5, 0.5, 0.1864], ["Ga", "2g", 0, 0, 0.3368]], "relaxed_in": "r²SCAN", "starting_structure": "a calculated one from the Alexandria database"}, "values": {"plasma_frequency_eV": 6.8, "rms_fermi_velocity_1e5_m_per_s": 8.8, "resistivity_times_mean_free_path_1e-16_ohm_m2": 9.7, "lowest_plasma_frequency_eV": 6.12, "highest_plasma_frequency_eV": 7.12, "resistivity_times_mean_free_path_along_best_axis_1e-16_ohm_m2": 8.5, "resistivity_times_mean_free_path_along_worst_axis_1e-16_ohm_m2": 13.6}, "ground_state": {"method": "r²SCAN", "program": "dft", "energy_above_hull_meV_per_atom": 47, "magnetic_order": "none"}, "notes_on_the_results": {"notes": ["The plasma frequency is 7.12 eV in the ab plane and 6.12 along c, with a root mean square of 6.80. On their own k-mesh, these sums have 0.34 states per eV and atom at the Fermi level.", "The resistivity times λ is 8.50 × 10⁻¹⁶ Ω m² in the ab plane and 13.6 along c, with a harmonic mean of 9.70.", "The remaining notes are on the crystal's structure and ground state.", "Another structure of this formula, one from Alexandria in space group P-3m1, lies 23 meV per atom below the crystal."]}, "run_times": {"this_property": ["r²SCAN single point with band energies, 5 runs (6 atoms, 486 k-points): from 14 s (bands at 216 k-points) to 40 s (bands at 320 k-points) on 4 vCPUs (Intel Xeon), summing to 2.1 min.", "r²SCAN single point with band energies, 2 runs (6 atoms, 486 k-points): 7 s (bands at 528 k-points) and 18 s (bands at 1,360 k-points) on 16 vCPUs (Intel Xeon).", "BoltzTraP2, band interpolation and Boltzmann transport, 4 runs (6 atoms, 4 bands): from 7 s (216 irreducible k-points) to 19 s (1,360 irreducible k-points) on 4 vCPUs (AMD EPYC), summing to 44 s.", "Together these used 18 vCPU-minutes."]}}